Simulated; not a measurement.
{"formula": "Ba2Au2Ga", "space_group": "C2/m", "property": "electric field gradients and quadrupole couplings", "method": {"name": "r²SCAN", "program": "dft", "known_error": "These runs use's own PAW data, which differ from the ground state's."}, "notes": ["The gradients are for atoms at rest. Vzz is the tensor's principal value of largest size. A coupling is the size of eQVzz/h, for the isotope's tabulated quadrupole moment Q (Stone, IAEA, INDC(NDS)-0833, 2021). A site's number counts its element's sites in the structure's order.", "Spin–orbit coupling is left out, which can move the gradients at and beside Au. In our tests it moved some heavy elements' by next to nothing, and Bi's in Bi₂Se₃ by over half."], "caution": "Some of these results are doubtful; see the notes after them.", "structure": {"cell": {"a": 12.284, "b": 4.564, "c": 12.257, "beta": 115.64}, "sites": [["Ba", "4i", 0.0923, 0, 0.3999], ["Ba", "4i", 0.3007, 0, 0.8601], ["Au", "4i", 0.0379, 0, 0.904], ["Au", "4i", 0.3705, 0, 0.3667], ["Ga", "4i", 0.4344, 0, 0.1784]], "relaxed_in": "r²SCAN", "starting_structure": "a calculated one from the Alexandria database"}, "values": {"sites": {"Ba1": {"Vzz_1e21_V_per_m2": 5.39, "asymmetry": 0.8, "isotope": "137Ba", "quadrupole_coupling_size_MHz": 30.7, "highest_NQR_line_MHz": 16.9}, "Ba2": {"Vzz_1e21_V_per_m2": -8.16, "asymmetry": 0.15, "isotope": "137Ba", "quadrupole_coupling_size_MHz": 46.6, "highest_NQR_line_MHz": 23.4}, "Au1": {"Vzz_1e21_V_per_m2": 29.8, "asymmetry": 0.45, "Vzz_axis": "at 88° to its shortest bond (to Ga)", "isotope": "197Au", "quadrupole_coupling_size_MHz": 394, "highest_NQR_line_MHz": 204}, "Au2": {"Vzz_1e21_V_per_m2": -28.1, "asymmetry": 0.22, "Vzz_axis": "towards a neighbouring Ga", "isotope": "197Au", "quadrupole_coupling_size_MHz": 371, "highest_NQR_line_MHz": 187}, "Ga": {"Vzz_1e21_V_per_m2": 4.92, "asymmetry": 0.78, "isotope": "69Ga", "quadrupole_coupling_size_MHz": 20.4, "highest_NQR_line_MHz": 11.2}}}, "ground_state": {"method": "r²SCAN", "program": "dft", "energy_above_hull_meV_per_atom": 69, "magnetic_order": "none"}, "notes_on_the_results": {"notes": ["By Löwdin's projections in the DFT code, Au1's d orbitals hold 9.64 electrons, and dxy + dx²−y² − (dxz + dyz)/2 − dz² is −0.04, with z along the axis of Vzz; Au2's d orbitals hold 9.71 electrons, and dxy + dx²−y² − (dxz + dyz)/2 − dz² is +0.04, with z along the axis of Vzz. These counts move charge from anions to cations, so they compare only between sites with like neighbours, and to about 0.03 electron. A positive imbalance makes Vzz more positive, but uneven p orbitals, which aren't counted, often outweigh it.", "The gradient at Au1 and Au2 is less sure than the known error says. Those of linear gold(I) were 11 to 38% too small, and those of square-planar gold(III) up to 1.9 mm/s off, most of all where the measured one is near zero.", "At Ba1, Ba2 and Ga, a coarser mesh of k-points may change the gradient by up to a quarter, or by 0.04 × 10²¹ V/m² where it is small.", "Where the asymmetry is near 1, Vzz's sign and axis say little."]}, "run_times": {"this_property": ["r²SCAN single point with electric field gradients (10 atoms, 1,512 k-points): 72 s on 16 vCPUs (Intel Xeon).", "r²SCAN single point with electric field gradients on a coarser k-mesh as a check (10 atoms, 588 k-points): 3.2 min on 4 vCPUs (Intel Xeon).", "r²SCAN single point (10 atoms, 384 k-points): 18 s on 16 vCPUs (AMD EPYC).", "Together these used 37 vCPU-minutes."]}}